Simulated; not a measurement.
{"formula": "BaPtF6", "space_group": "R-3m", "property": "lattice thermal conductivity", "of": {"temperature_K": 300}, "method": {"name": "harmonic phonons by finite displacements in r²SCAN", "program": "Our DFT code for the forces and phonopy 4.13 for the interpolation, with our own scripts for the force constants and sums", "known_error": "In our tests of r²SCAN, 11 of 136 crystals with a measured structure had an imaginary mode, and in 7 crystals whose lowest mode was at 20i to 73i cm⁻¹, VASP's lay within 9 cm⁻¹ of it."}, "notes": ["The values leave out spin–orbit coupling.", "The remaining notes are on the crystal's structure and ground state.", "In our tests on compounds of Rh, Ir, Pd, Pt or Au with oxygen or a halogen, the gap in r²SCAN was typically 30 to 50% narrower than HSE06's, which may itself be too wide.", "With spin–orbit coupling a gap in r²SCAN is usually too narrow, so it needn't be nearer the real one than the gap without."], "caution": "Some of these results are doubtful; see the notes after them.", "values": {"conductivity_W_per_m_K": null}, "structure": {"cell": {"a": 7.488, "c": 7.263}, "sites": [["Ba", "3a", 0, 0, 0], ["Pt", "3b", 0, 0, 0.5], ["F", "18h", 0.117, 0.883, 0.6671]], "relaxed_in": "r²SCAN", "starting_structure": "a calculated one from the Open Quantum Materials Database"}, "ground_state": {"method": "r²SCAN", "program": "our DFT code", "energy_above_hull_meV_per_atom": 5, "magnetic_order": "none"}, "notes_on_the_results": {"notes": ["No conductivity was calculated, since the Boltzmann equation needs every phonon to be real.", "There are imaginary modes at 1 of the 8 wavevectors that were calculated. The lowest calculated mode is 52i cm⁻¹ at Γ. It has 100% of its kinetic energy on F, and moves the atoms mostly perpendicular to c. F moves furthest. So the crystal would distort at 0 K, unless zero-point motion prevents it. Heat can make such a structure stable, which harmonic phonons can't show.", "The remaining notes are on the crystal's structure and ground state.", "The crystal lies 5 meV per atom above another structure of this formula, one from OQMD in space group R-3."]}, "run_times": {"this_property": ["Our DFT code, r²SCAN single point, 28 runs: from 8 s (8 atoms, 160 k-points) to 35 s (16 atoms, 80 k-points) on 4 vCPUs (AMD EPYC), summing to 12 min.", "Our DFT code, r²SCAN single point, 27 runs (32 atoms, 40 k-points): 16 to 25 s each on 16 vCPUs, summing to 8.9 min.", "Our DFT code, r²SCAN DFPT permittivity and Born charges with their ground state (8 atoms, 100 k-points, further k-points of its own for the field's response): 24 s on 4 vCPUs (AMD EPYC).", "phonopy, phonon spectrum and thermal properties from given force constants (8 atoms): 3 s on 4 vCPUs (AMD EPYC).", "phonopy, phonon density of states from given force constants (8 atoms): 3 s on 4 vCPUs (AMD EPYC).", "Together these used 3.2 vCPU-hours."]}}